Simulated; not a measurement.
{"formula": "Sr2SnS4", "space_group": "Ama2", "property": "Raman spectrum", "method": {"name": "harmonic modes at Γ, from force constants by displacements in r²SCAN+rVV10, and Born charges and Raman tensors by perturbation theory in r²SCAN, with Placzek's formula for a powder's areas at 532 nm and 300 K, off resonance", "program": "The DFT code, with our own scripts for the modes, their symmetries and their areas", "known_error": "In our tests on 40 insulators, half of 110 measured Raman lines were met within 1.4%, and nine in ten within 7%; the line of largest area was the one that is measured strongest in 8 of 10 crystals (whose spectra we took from memory), and no efficiency was set against a measured one."}, "notes": ["Strongest means of largest area. Widths aren't calculated, and a narrow line may stand taller.", "Only a few kinds of bond are examined in naming a mode's motion, so it may also stretch others.", "Stability away from Γ wasn't calculated.", "The values leave out spin–orbit coupling.", "The remaining notes are on the crystal's structure and ground state.", "The gap in r²SCAN+rVV10 is typically 20 to 30% too narrow, by our tests."], "values": {"lines_allowed_by_symmetry": 39, "strongest_line_cm-1": 338, "strongest_line_percent_of_area": 41, "strongest_line_efficiency_1e-9_per_cm_per_sr": 1400, "total_efficiency_1e-9_per_cm_per_sr": 3400, "lines": [{"frequency_cm-1": 44, "symmetry": "A2", "area_percent_of_strongest": null, "kinetic_energy_and_motion": "Sr 81%, S 19%"}, {"frequency_cm-1": 60, "symmetry": "B1", "area_percent_of_strongest": 2, "kinetic_energy_and_motion": "Sr 74%"}, {"frequency_cm-1": 65, "symmetry": "A1", "area_percent_of_strongest": 9, "kinetic_energy_and_motion": "Sn 53%, S 31%, Sr 16%; shifts SnS₄ groups"}, {"frequency_cm-1": 65, "symmetry": "A2", "area_percent_of_strongest": "<1", "kinetic_energy_and_motion": "Sr 90%"}, {"frequency_cm-1": 67, "symmetry": "B2", "area_percent_of_strongest": "<1", "kinetic_energy_and_motion": "Sn 46%, Sr 28%, S 26%; shifts SnS₄ groups"}, {"frequency_cm-1": 80, "symmetry": "A1", "area_percent_of_strongest": 3, "kinetic_energy_and_motion": "Sr 84%"}, {"frequency_cm-1": 85, "symmetry": "B2", "area_percent_of_strongest": 4, "kinetic_energy_and_motion": "Sr 64%, Sn 23%"}, {"frequency_cm-1": 89, "symmetry": "A2", "area_percent_of_strongest": "<1", "kinetic_energy_and_motion": "Sn 75%, S 24%; shifts SnS₄ groups"}, {"frequency_cm-1": 96, "symmetry": "B1", "area_percent_of_strongest": "<1", "kinetic_energy_and_motion": "Sr 90%"}, {"frequency_cm-1": 101, "symmetry": "A1", "area_percent_of_strongest": "<1", "kinetic_energy_and_motion": "Sr 72%, S 20%"}, {"frequency_cm-1": 109, "symmetry": "B2", "area_percent_of_strongest": "<1", "kinetic_energy_and_motion": "Sr 85%"}, {"frequency_cm-1": 118, "symmetry": "B1", "area_percent_of_strongest": 4, "kinetic_energy_and_motion": "Sr 52%, Sn 31%, S 17%"}, {"frequency_cm-1": 138, "symmetry": "A1", "area_percent_of_strongest": 2, "kinetic_energy_and_motion": "Sr 57%, Sn 28%"}, {"frequency_cm-1": 141, "symmetry": "B2", "area_percent_of_strongest": 5, "kinetic_energy_and_motion": "Sr 62%, Sn 20%, S 18%"}, {"frequency_cm-1": 144, "symmetry": "B1", "area_percent_of_strongest": 2, "kinetic_energy_and_motion": "S 92%; turns SnS₄ groups"}, {"frequency_cm-1": 152, "symmetry": "A2", "area_percent_of_strongest": 3, "kinetic_energy_and_motion": "S 95%"}, {"frequency_cm-1": 152, "symmetry": "B2", "area_percent_of_strongest": "<1", "kinetic_energy_and_motion": "Sr 73%"}, {"frequency_cm-1": 155, "symmetry": "A2", "area_percent_of_strongest": "<1", "kinetic_energy_and_motion": "S 91%; turns SnS₄ groups"}, {"frequency_cm-1": 158, "symmetry": "A1", "area_percent_of_strongest": 3, "kinetic_energy_and_motion": "S 77%, Sn 17%"}, {"frequency_cm-1": 162, "symmetry": "B2", "area_percent_of_strongest": 3, "kinetic_energy_and_motion": "S 78%"}, {"frequency_cm-1": 173, "symmetry": "A1", "area_percent_of_strongest": 9, "kinetic_energy_and_motion": "S 86%; bends SnS₄ groups"}, {"frequency_cm-1": 174, "symmetry": "B2", "area_percent_of_strongest": 6, "kinetic_energy_and_motion": "S 81%; bends SnS₄ groups"}, {"frequency_cm-1": 175, "symmetry": "B1", "area_percent_of_strongest": 2, "kinetic_energy_and_motion": "S 91%; turns SnS₄ groups"}, {"frequency_cm-1": 182, "symmetry": "B1", "area_percent_of_strongest": 4, "kinetic_energy_and_motion": "S 91%; bends SnS₄ groups"}, {"frequency_cm-1": 188, "symmetry": "A1", "area_percent_of_strongest": 3, "kinetic_energy_and_motion": "S 84%; bends SnS₄ groups"}, {"frequency_cm-1": 195, "symmetry": "A2", "area_percent_of_strongest": "<1", "kinetic_energy_and_motion": "S 89%; bends SnS₄ groups"}, {"frequency_cm-1": 206, "symmetry": "B2", "area_percent_of_strongest": 1, "kinetic_energy_and_motion": "S 89%; bends SnS₄ groups"}, {"frequency_cm-1": 235, "symmetry": "A2", "area_percent_of_strongest": "<1", "kinetic_energy_and_motion": "S 96%; bends SnS₄ groups"}, {"frequency_cm-1": 236, "symmetry": "B1", "area_percent_of_strongest": 2, "kinetic_energy_and_motion": "S 74%, Sr 22%"}, {"frequency_cm-1": 260, "symmetry": "A1", "area_percent_of_strongest": 1, "kinetic_energy_and_motion": "S 86%"}, {"frequency_cm-1": 264, "symmetry": "B2", "area_percent_of_strongest": 2, "kinetic_energy_and_motion": "S 84%"}, {"frequency_cm-1": 318, "symmetry": "A1", "area_percent_of_strongest": 29, "kinetic_energy_and_motion": "S 85%, Sn 15%; stretches Sn–S"}, {"frequency_cm-1": 319, "symmetry": "B2", "area_percent_of_strongest": 10, "kinetic_energy_and_motion": "S 85%; stretches Sn–S"}, {"frequency_cm-1": 338, "symmetry": "A1", "area_percent_of_strongest": 100, "kinetic_energy_and_motion": "S 96%; stretches Sn–S"}, {"frequency_cm-1": 348, "symmetry": "B2", "area_percent_of_strongest": 6, "kinetic_energy_and_motion": "S 95%; stretches Sn–S"}, {"frequency_cm-1": 352, "symmetry": "B1", "area_percent_of_strongest": 7, "kinetic_energy_and_motion": "S 82%, Sn 18%; stretches Sn–S antisymmetrically"}, {"frequency_cm-1": 360, "symmetry": "A2", "area_percent_of_strongest": "<1", "kinetic_energy_and_motion": "S 76%, Sn 23%; stretches Sn–S antisymmetrically"}, {"frequency_cm-1": 364, "symmetry": "B2", "area_percent_of_strongest": 11, "kinetic_energy_and_motion": "S 78%, Sn 21%; stretches Sn–S antisymmetrically"}, {"frequency_cm-1": 366, "symmetry": "A1", "area_percent_of_strongest": 9, "kinetic_energy_and_motion": "S 81%, Sn 19%; stretches Sn–S antisymmetrically"}], "optical_modes_by_where_symmetry_allows_them": {"Raman": "8A2", "Raman and infrared": "11A1 + 8B1 + 12B2"}, "mean_electronic_permittivity": 4.82}, "structure": {"cell": {"a": 9.981, "b": 10.312, "c": 7.269}, "sites": [["Sr", "4a", 0, 0, 0], ["Sr", "4b", 0.25, 0.1912, 0.4607], ["Sn", "4b", 0.25, 0.2773, 0.9725], ["S", "4b", 0.25, 0.0701, 0.8145], ["S", "4b", 0.25, 0.4396, 0.7378], ["S", "8c", 0.0546, 0.2742, 0.1646]], "relaxed_in": "r²SCAN+rVV10", "starting_structure": "a measured one from the Crystallography Open Database"}, "ground_state": {"method": "r²SCAN+rVV10", "program": "dft", "energy_above_hull_meV_per_atom": 20, "magnetic_order": "none"}, "notes_on_the_results": {"notes": ["Its lines under 50 cm⁻¹ aren't counted among the strongest, in the shares or in the efficiencies. They lie close to the laser's own line, and their areas go nearly as the inverse square of an unsure frequency. As calculated, and in percent of the strongest line above 50 cm⁻¹, the area is 3 at 44 cm⁻¹.", "In the vibration at 338 cm⁻¹, with the largest move of an atom taken as 0.1 Å, the first-order changes of length include −0.01 to +0.11 Å for Sn–S (2.39 to 2.43 Å long, and changing most at 2.40) and −0.05 to +0.02 Å for Sr–S (2.86 to 3.41 Å long, and changing most at 3.40).", "Polar modes are given at their transverse frequencies, with only the Raman area that is scattered within about 15 cm⁻¹ of those. Their longitudinal and oblique waves scatter at other frequencies, up to 381 cm⁻¹, and are left out of the lines, the total and the shares."]}, "run_times": {"this_property": ["r²SCAN+rVV10 finite-difference Γ-point phonons with their ground state (14 atoms, 32 k-points): 84 s on 16 vCPUs (AMD EPYC).", "r²SCAN DFPT permittivity and Born charges with their ground state (14 atoms, 32 k-points, further k-points of its own for the field's response): 15 s on 16 vCPUs (AMD EPYC).", "r²SCAN DFPT Raman tensors and χ⁽²⁾ with their ground state (14 atoms, 18 k-points, further k-points of its own for the field's response): 4.1 min on 16 vCPUs (AMD EPYC).", "Together these used 92 vCPU-minutes."]}}